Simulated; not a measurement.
{"formula": "Gd2Au5Al10Si2", "space_group": "I4/mmm", "property": "surface energy and work function", "of": {"face": "(0 0 1)", "terminations": ["Gd, with Si at 1.02 Å beneath it as cut", "Au, with 2 Al at 1.43 Å and Au at 2.92 Å beneath it as cut"]}, "method": {"name": "r²SCAN on a slab", "program": "dft", "known_error": "In our r²SCAN tests on four faces of Fe and Ni, work functions were 0.25 to 1.0 eV too low, and Fe's mean surface energy matched measurement; other magnets' are untested."}, "notes": ["The slab was started in the crystal's magnetic order, and no other was tried at the face.", "The surface stress is rough: in our test on one face of a metal, it went from 0.8 to 1.9 N/m with the mesh and the thickness.", "The moments are sizes, for each element's outermost atoms, however deep those lie. Each is within a sphere whose radius is about 0.4 of its atom's shortest bond, so a change in that bond at the face changes the value by that alone.", "The cut breaks 22.1 Gd–Al (3.51 Å), 22.1 Gd–Au (3.30 Å) and 5.5 Au–Si (2.40 Å) bonds per nm², for the two new faces together.", "The slab's two sides differ, so its energy and stress are their means, and any pair of numbers is in the order of the terminations.", "The slab is bare and stoichiometric. A learned potential (PET-OMat, with Tb for Gd) chose its cut and starting positions, from which r²SCAN relaxed it, with its middle held. A reconstruction may have been missed, and no other thickness was tried.", "The values leave out spin–orbit coupling.", "The remaining notes are on the crystal's structure and ground state.", "r²SCAN can choose the wrong magnetic order in a metal."], "caution": "The crystal's structure or ground state is in some doubt; see the notes after the results.", "structure": {"cell": {"a": 4.251, "c": 38.877}, "sites": [["Gd", "4e", 0, 0, 0.1104], ["Au", "2a", 0, 0, 0], ["Au", "4e", 0, 0, 0.2116], ["Au", "4e", 0, 0, 0.4249], ["Al", "4d", 0, 0.5, 0.25], ["Al", "8g", 0, 0.5, 0.0384], ["Al", "8g", 0, 0.5, 0.1746], ["Si", "4e", 0, 0, 0.3633]], "relaxed_in": "r²SCAN", "starting_structure": "a calculated one from the Open Quantum Materials Database", "slab": {"atoms": 38, "thickness_A": 38.9, "surface_cell": {"a": 4.25, "b": 4.25, "gamma": 90.0}}}, "values": {"mean_surface_energy_J_per_m2": 1.48, "work_function_eV": [2.76, 4.19], "mean_tensile_surface_stress_averaged_over_directions_N_per_m": 0.2, "outer_atoms_move_out_from_slab_middle_A": [{"Gd": -0.35}, {"Au": -0.09}], "moment_within_spheres_of_topmost_atoms_μB": [{"Gd": 7.27}, {"Gd": 7.14}], "their_moment_within_spheres_in_the_crystal_μB": [{"Gd": 7.14}, {"Gd": 7.14}]}, "ground_state": {"method": "r²SCAN", "program": "dft", "energy_above_hull_meV_per_atom": 17, "magnetic_order": "antiferromagnetic", "kind_of_order_is_decided_in_this_method": false}, "notes_on_the_results": {"notes": ["Another cut of this face gives 1.39 J/m², as the mean of its two sides.", "The remaining notes are on the crystal's structure and ground state.", "The magnetic order is undecided, since the lowest states are too close to rank with confidence."]}, "run_times": {"this_property": ["The learned potential PET-OMat, first guess at the structure, which DFT may not use (38 atoms): 8 s on 4 vCPUs (AMD EPYC).", "The learned potential PET-OMat, screening and relaxations of candidate slabs, 5 runs: from 9 s (at most 96 atoms) to 6.8 min (at most 157 atoms, 10 faces) on 16 vCPUs (AMD EPYC), summing to 14 min.", "r²SCAN relaxation in a fixed cell, 4 runs (spin-polarised, cell with vacuum): from 71 s (38 atoms, 81 k-points, 5 steps) to 5.0 min (114 atoms, 9 k-points, 6 steps) on 16 vCPUs (AMD EPYC), summing to 13 min.", "r²SCAN single point, 8 runs (spin-polarised): from 64 s (38 atoms, 338 k-points) to 11 min (114 atoms, 26 k-points, cell with vacuum) on 16 vCPUs (AMD EPYC), summing to 31 min.", "Together these used 16 vCPU-hours.", "These runs were for 4 cuts of its faces together."]}}